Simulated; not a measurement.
{"formula": "Na2AuP", "space_group": "Cmcm", "property": "relaxed structure and formation energy", "method": {"name": "r²SCAN", "program": "dft", "known_error": "On compounds other than oxides and halides in our tests, it missed measured formation enthalpies by 0.06 eV per atom and volumes by 1.6% on average. Its competing phases and elements may have used any of our builds. Put on one zero, their energies agreed within 0.13 meV per atom in nine of ten, but about one magnetic run in fifty ended in another state."}, "notes": ["A learned potential took the relaxation's first steps, and DFT finished it. No distortion of lower symmetry was looked for, except any that an order of spins or orbitals brings, so the crystal may be unstable against one.", "The values with spin–orbit coupling rest on a further run, with no atom moved. All the others leave it out.", "The hull is built from a list of measured and predicted phases of these elements, in the same method. Most of those were relaxed by a learned potential and then loosely by DFT, which in a few left the potential's cell as it was.", "In our tests the cohesive energies of 22 transition metals missed by 0.4 eV per atom on average, and a compound carries its elements' errors in proportion.", "The formation energy is relative to bcc Na, fcc Au and black P (measured enthalpies usually start from red P or else from white P, which lies higher).", "With spin–orbit coupling a gap in r²SCAN is usually too narrow, so it needn't be nearer the real one than the gap without."], "caution": "Some of these results are doubtful; see the notes after them.", "structure": {"cell": {"a": 8.644, "b": 6.858, "c": 5.755}, "sites": [["Na", "8g", 0.1785, 0.3526, 0.25], ["Au", "4a", 0, 0, 0], ["P", "4c", 0, 0.7194, 0.25]], "relaxed_in": "r²SCAN", "before_relaxation": {"source": "a calculated one, made by putting other elements into a structure from the Materials Project or the Crystallography Open Database and relaxing it with the learned potential PET-OMat", "space_group": "Cmcm", "cell": {"a": 8.768, "b": 6.74, "c": 6.02}, "sites": [["Na", "8g", 0.1801, 0.3528, 0.25], ["Au", "4a", 0, 0, 0], ["P", "4c", 0, 0.7216, 0.25]]}}, "values": {"formation_energy_eV_per_atom": -0.573, "energy_above_hull_meV_per_atom": 0, "cohesive_energy_eV_per_atom": 2.81, "band_gap_eV": 0.51, "gap_is_direct": false, "least_direct_gap_eV": 0.57, "density_g_per_cm3": 5.33, "volume_Å3_per_atom": 21.32, "magnetic_order": "none", "formation_energy_with_spin_orbit_eV_per_atom": -0.576, "band_gap_with_spin_orbit_eV": 0.4, "least_direct_gap_with_spin_orbit_eV": 0.47, "dimensions_of_bonding": 3, "is_polar": false, "nearest_neighbours_Å": {"Au–P": 2.4, "Na–P": 2.93}, "neighbours": {"Na": "4 P (1 at 2.93, 1 at 2.95 and 2 at 3.30 Å), 1 Na at 3.09 Å and 4 Au (2 at 3.21 and 2 at 3.29 Å)", "Au": "2 P at 2.40 Å (180° apart) and 2 Au at 2.88 Å", "P": "2 Au at 2.40 Å (74° apart) and 8 Na (2 at 2.93, 2 at 2.95 and 4 at 3.30 Å)"}, "lowest_mixture_of_other_formulas": [{"formula": "Na5AuP2", "space_group": "P6_3/mmc", "share_of_atoms": 0.667, "formation_energy_eV_per_atom": -0.528, "structure_is_by_analogy": true}, {"formula": "NaAu2P", "space_group": "I4_1/amd", "share_of_atoms": 0.333, "formation_energy_eV_per_atom": -0.388, "structure_is_from": "our own calculations"}], "energy_above_that_mixture_meV_per_atom": -92}, "notes_on_the_results": {"notes": ["With a gap as narrow as this crystal's, r²SCAN can put the wrong valley lowest, as it does in Ge.", "Through its 4 P, Na shares a face with 1 Na, edges with 6 Na, and corners with 13 Na (Na–P–Na 77 to 163°). That count leaves out Au.", "Another structure of this formula, one built by analogy with a form of Li₂AuP, in space group C2/c, lies 4 meV per atom above the crystal, which counts as a tie, and its volume is about 11% larger.", "The relaxed crystal is itself among the listed phases, one built by analogy with a form of Na₂AuAs.", "No moments survive from a start with parallel spins.", "The band gap is indirect, from the zone-boundary point k = (1, 0, 0) to Γ. The least direct gap lies at the zone-boundary point k = (1, 0, 0). Here k is in the reciprocal axes of the conventional cell.", "At its size, the gap in r²SCAN is typically 20 to 40% too narrow, by our tests, and can be under half the real one."]}, "run_times": {"relaxation_and_ground_state": ["r²SCAN single point, 4 runs (8 atoms): from 7 s (48 k-points, spin-polarised) to 11 s (288 k-points) on 4 vCPUs, summing to 35 s.", "r²SCAN relaxation (8 atoms, 128 k-points, 6 steps): 14 s on 4 vCPUs (AMD EPYC).", "r²SCAN single point with band energies, 2 runs (8 atoms, 144 k-points): 8 s (bands at 19 k-points) and 21 s (bands at 139 k-points) on 4 vCPUs.", "r²SCAN+SOC single point with band energies (8 atoms, 72 k-points, bands at 10 k-points): 16 s on 4 vCPUs (AMD EPYC).", "r²SCAN+SOC single point with band energies (8 atoms, 72 k-points, with a search for the band edges over many further k-points): 7 s on 16 vCPUs (AMD EPYC).", "Together these used 8.1 vCPU-minutes."]}}